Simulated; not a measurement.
{"formula": "NbPo2", "space_group": "R3m", "property": "optical response and colour of a metal", "method": {"name": "r²SCAN+rVV10", "program": "dft", "known_error": "In our tests on 21 metals, its reflectance near 633 nm missed the measured one by 4 percentage points in the median, but by 19 to 28 in copper, TiN and AuAl₂, and in an earlier test by 38 in VN."}, "notes": ["The spectrum is that of independent particles, without local fields or spin–orbit coupling. The free electrons' damping isn't calculated, but taken as 0.1 eV. The transitions between bands are smeared by 0.1 eV, and their lifetimes, which would smooth peaks and dips, are left out.", "A reflectance is a flat surface's at normal incidence, and the colour is that of its mirror reflection in daylight. They and ε are means over polarisations. The film is free-standing and has that mean ε, and the sunlight is AM1.5G. The sphere is far smaller than the wavelength, and a value for a range is a mean over photon energy.", "These are the figures of the magnetic order that is given, and can change much with that order. The plasma energy and colour can be far off if the moments are false. Local fields would change ε most for light polarised perpendicular to its layers.", "The remaining notes are on the crystal's structure and ground state.", "Nearly all the compounds of Po from which the hull is built are copies of like elements' compounds, so a missing competing phase is likelier than usual.", "r²SCAN+rVV10 can give a metal moments that are too large, or that the real one lacks, and can choose the wrong order."], "caution": "Some of these results are doubtful; see the notes after them.", "structure": {"cell": {"a": 3.807, "c": 21.643}, "sites": [["Nb", "3a", 0, 0, 0], ["Po", "3a", 0, 0, 0.2458], ["Po", "3a", 0, 0, 0.4212]], "relaxed_in": "r²SCAN+rVV10", "starting_structure": "a guess, made by putting other elements into another crystal's structure, with its cell estimated from like compounds, by learned potentials and a fit to DFT's volumes"}, "values": {"unscreened_plasma_energy_of_free_electrons_eV": null, "polarisation_of_plasmon_and_onset": "none, as they are those of the mean ε", "lowest_plasmon_eV": null, "interband_onset_eV": 0.33, "reflectance_percent": {"450 nm": 45, "550 nm": 39, "633 nm": 37, "650 nm": 37}, "permittivity_at_633_nm": {"ε1": 13, "ε2": 8.1}, "interband_ε2": {"0.5 eV": 7.3, "0.75 eV": 12, "1 eV": 10, "1.25 eV": 8.0, "1.5 eV": 8.3, "2 eV": 8.0, "3 eV": 15, "5 eV": 11}, "colour_CIELAB": {"L*": 69, "a*": -1, "b*": -6, "C*": 6}, "sunlight_absorbed_by_an_opaque_piece_percent": 60, "daylight_through_a_10_nm_film_percent": 36, "width_of_hyperbolic_range_eV": 0.0, "absorption_of_a_small_sphere_in_water_um2_per_um3": {"400 to 700 nm": 6.3, "700 to 1350 nm": 3.2}, "mean_interband_ε2_from_800_to_2500_nm": 9.6}, "ground_state": {"method": "r²SCAN+rVV10", "program": "dft", "energy_above_hull_meV_per_atom": 20, "magnetic_order": "ferromagnetic", "kind_of_order_is_decided_in_this_method": false}, "notes_on_the_results": {"notes": ["In this method it is a semimetal, whose few free carriers depend on how the Fermi level is smeared. Their plasma energy comes out about 0.9 eV (1.0 across c and 0.7 along c), which is too rough to count as a value, and the plasmon gets none either.", "Up to 8 eV, the mean ε₂ of the transitions between bands has local peaks of 13 at 0.8 eV, 20 at 3.2 eV and 6.3 at 6.8 eV. It first reaches 1 at 0.33 eV.", "The absorption of a small sphere of it in water has no strong, clear peak between 0.5 and 5 eV, but rises to 49 μm² per μm³ by 5 eV. The sphere's plasmon needs ε₁ near −3.5 and a small ε₂.", "From 3.79 eV to 4.54 eV, ε₁ is negative for one polarisation and positive for another, and that is the widest of several such stretches. But to count as hyperbolic it has to be larger in size than ε₂ in both, and no such range is 0.05 eV wide. Within that stretch it comes nearest at 4.00 eV, where ε is −2.8 + 15i across c and 3.8 + 20i along c.", "The remaining notes are on the crystal's structure and ground state.", "The crystal lies 20 meV per atom above another structure of this formula, one built by analogy with a form of NbTe₂, in space group C2/m.", "The magnetic order is undecided, since the lowest states are too close to rank with confidence.", "Spin–orbit coupling takes the ground state's density of states at the Fermi level from 0.22 to 0.44 per eV per atom."]}, "run_times": {"this_property": ["r²SCAN+rVV10 single point with independent-particle optics (3 atoms, 3,136 k-points, 31 empty bands, k·p interpolation between the k-points, spin-polarised): 4.4 min on 16 vCPUs (AMD EPYC)."]}}